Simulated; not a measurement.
{"formula": "MgFeV(P2O7)2", "space_group": "P1", "property": "a calculation that gave no result", "of": {"calculation": "a slab", "settings": {"faces": 3, "most_electrons": 3000, "hybrid_electrons": 1650, "states": true, "thickness": 12, "hybrid": true}, "face": "(1 0 1)"}, "method": {"name": "a slab, for the crystal as relaxed in r²SCAN+U (U = 2.5 eV on Fe and 1 eV on V)", "program": "dft"}, "notes": ["The remaining notes are on the crystal's structure and ground state.", "In our tests on oxides, the gap in r²SCAN with a U missed measured ones by 0.5 eV on average, and was about as often too wide as too narrow.", "r²SCAN+U can choose the wrong magnetic order, or give one to a crystal that really has none."], "caution": "Some of these results are doubtful; see the notes after them.", "structure": {"cell": {"a": 4.916, "b": 6.769, "c": 8.079, "alpha": 93.91, "beta": 92.62, "gamma": 105.58}, "sites": [["Mg", "1a", -0.0154, 0.0006, 0.0021], ["Fe", "1a", 0.7456, 0.4897, 0.167], ["V", "1a", 0.8001, 0.0647, 0.6184], ["P", "1a", 0.1629, 0.2612, 0.3144], ["P", "1a", 0.2011, 0.8564, 0.4038], ["P", "1a", 0.411, 0.3142, 0.8084], ["P", "1a", 0.4507, 0.7447, 0.9122], ["O", "1a", 0.0217, 0.2739, 0.4727], ["O", "1a", 0.0386, 0.8854, 0.5531], ["O", "1a", 0.0689, 0.6561, 0.2994], ["O", "1a", 0.1046, 0.1817, 0.807], ["O", "1a", 0.1708, 0.0246, 0.2708], ["O", "1a", 0.1747, 0.7821, 0.9522], ["O", "1a", 0.3929, 0.5426, 0.7886], ["O", "1a", 0.4648, 0.3964, 0.3187], ["O", "1a", 0.5146, 0.8975, 0.4448], ["O", "1a", 0.5466, 0.3085, 0.9801], ["O", "1a", 0.5737, 0.259, 0.6681], ["O", "1a", 0.6369, 0.7233, 0.0668], ["O", "1a", 0.645, 0.9147, 0.825], ["O", "1a", 0.9812, 0.2751, 0.1564]], "relaxed_in": "r²SCAN+U (U = 2.5 eV on Fe and 1 eV on V)", "starting_structure": "a calculated one from the Alexandria database"}, "ground_state": {"method": "r²SCAN+U", "program": "dft", "energy_above_hull_meV_per_atom": 30, "magnetic_order": "ferrimagnetic", "kind_of_order_is_decided_in_this_method": false}, "notes_on_the_results": {"notes": ["Those differ slightly, which adds to the error of any difference between the runs, and can by itself fail a check.", "The slab of (1 0 1) gave no values. A run needed more time or memory than it was given.", "The remaining notes are on the crystal's structure and ground state.", "The magnetic order is undecided, since the lowest states are too close to rank with confidence."]}, "run_times": {"this_calculation": ["The learned potential PET-OMat, first guess at the structure, which DFT may not use (21 atoms): 51 s on 4 vCPUs (AMD EPYC).", "The learned potential PET-OMat, screening and relaxations of candidate slabs, 5 runs (at most 96 atoms): from 2.0 min (1 face) to 13 min (13 faces) on 16 vCPUs, summing to 24 min.", "r²SCAN+U single point, 16 runs (spin-polarised): from 10 s (21 atoms, 50 k-points) to 15 min (105 atoms, 55 k-points, cell with vacuum) on 16 vCPUs, summing to 73 min.", "r²SCAN+U relaxation in a fixed cell, 6 runs (spin-polarised): from 31 s (21 atoms, 45 k-points, 7 steps) to 3.4 min (42 atoms, 12 k-points, cell with vacuum, 16 steps) on 16 vCPUs, summing to 13 min.", "r²SCAN+U single point, with its SCF unconverged, 3 runs (spin-polarised, cell with vacuum): from 72 min (63 atoms, 77 k-points) to 2.7 h (105 atoms, 48 k-points) on 32 vCPUs (Intel Xeon), summing to 6.1 h.", "r²SCAN+U single point, with its SCF unconverged (105 atoms, 9 k-points, spin-polarised, cell with vacuum): 22 min on 16 vCPUs (AMD EPYC).", "r²SCAN+U single point, 2 runs (spin-polarised, cell with vacuum): 2.4 h (105 atoms, 9 k-points) and 5.3 h (63 atoms, 77 k-points) on 32 vCPUs (Intel Xeon).", "r²SCAN+U single point, out of memory (105 atoms, 48 k-points, spin-polarised, cell with vacuum): 27 s on 32 vCPUs (Intel Xeon).", "r²SCAN+U single point with band energies (21 atoms, 30 k-points, bands at 1 k-point, spin-polarised): 10 s on 16 vCPUs (AMD EPYC).", "HSE06 single point with band energies (21 atoms, 30 k-points, bands at 4 k-points, spin-polarised): 65 s on 16 vCPUs (AMD EPYC).", "Together these used 481 vCPU-hours."]}}